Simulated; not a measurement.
{"title": "NH₃(g) → NH₂* + H*, at two neighbouring rebonded atoms at a step's foot (bare Si and bare Si) on otherwise H-covered Si(001)-2×1 with rebonded SB steps", "sort": "dissociative adsorption", "process": "epitaxy on Si from the vapour, or its doping, pretreatment or contamination", "equation": "NH₃(g) → NH₂* + H*", "surface": "H-covered Si(001)-2×1 with rebonded SB steps: a strip of the top layer, three dimers long, that repeats every eight surface spacings. The steps cross its dimer rows, and the lower terrace's first atoms are bonded to their edges. Each dangling bond bears H, except at the reacting site. The site is two neighbouring rebonded atoms at a step's foot (Si and Si), which are bare. What it costs to uncover a site isn't counted. In the equation, * marks a group on the surface.", "molecules": ["ammonia"], "series": [{"series": "dissociative adsorption, as the face changes (reaction: NH₃(g) → NH₂* + H*; crystal: Si; cover of the other sites: H)", "what_changes": "the face", "here": "(001)-2×1 with rebonded SB steps, at two neighbouring rebonded atoms at a step's foot (bare Si and bare Si)"}, {"series": "dissociative adsorption, as the reaction changes (crystal: Si; face: (001)-2×1 with rebonded SB steps; cover of the other sites: H; at two neighbouring rebonded atoms at a step's foot (bare Si and bare Si))", "what_changes": "the reaction", "here": "NH₃(g) → NH₂* + H*"}, {"series": "dissociative adsorption, as the cover of the other sites changes (reaction: NH₃(g) → NH₂* + H*; crystal: Si; face: (001)-2×1 with rebonded SB steps; at two neighbouring rebonded atoms at a step's foot (bare Si and bare Si))", "what_changes": "the cover of the other sites", "here": "H"}, {"series": "dissociative adsorption, as the site changes (reaction: NH₃(g) → NH₂* + H*; crystal: Si; face: (001)-2×1 with rebonded SB steps; cover of the other sites: H)", "what_changes": "the site", "here": "at two neighbouring rebonded atoms at a step's foot (bare Si and bare Si)"}], "method": {"slab": "The slab has 7 atomic layers, and was built at the bulk's r²SCAN+rVV10 lattice constants. Its lowest two layers are held, as is the underside's ending of H. The top's reconstruction and cover were chosen, and weren't tested against others. For this record DFT relaxed all but the 128 held atoms of the slab's 294 (Si₂₀₄H₉₀), in a periodic cell of 15.37 by 30.75 Å at 90° (4.73 nm²) that is 22.5 Å high.", "dft": "Plane-wave PAW DFT in our DFT code, with a cutoff of 510 eV (around which the plane waves fade out), the single k-point (0.25, 0.25), Gaussian smearing of 0.02 eV and a dipole correction. Each gas is one molecule in a box, at the same cutoff. Structures were converged on r²SCAN+rVV10's own forces, to 0.03 eV/Å unless a doubt says otherwise, by our optimiser, in which a learned potential only chooses the next point. Each energy is then a single point with a search for lower electronic states, magnetic ones included. The values in HSE06-D3(BJ), rev-vdW-DF2 and RPBE are such single points on r²SCAN+rVV10's structures, and not those methods' own minima or saddles. RPBE has no dispersion term, so can put a state that dispersion binds, as it does a large adsorbed molecule, far too high.", "search": "Paths were searched with the potential PET-MAD (PET-MAD-S 1.6, learned from r²SCAN without spin), with D3(BJ) added. From 2 choices of reacting atoms it relaxed 96 poses with the bonds half made, tried to climb from 2 of them to saddles, and drove the bonds from 10 other starts, and found 12 paths, repeats included. One of the lowest paths was then tried in DFT. Each saddle has a negative curvature in DFT, and was followed down on both sides. A lower path, or another reaction altogether, may exist. Any barrier between the gas and the path's start wasn't searched for in DFT.", "zero_point_terms": "They are harmonic, from the vibrations of 11 atoms at and around the reacting bonds, with all the others held. Each is for r²SCAN+rVV10's own states, and needn't suit a method whose value is between others."}, "known_errors": ["This sort of step missed our check against measurements. Against 3 measured activation energies of hydrides' and HCl's sticking on Si(001) and Ge(001), with zero-point terms added and the lowest of our mechanisms for each, r²SCAN+rVV10 was off by 0.33 eV on average (98% of their mean size), and too low in each. On the same structures the error was 0.26 eV (77%) in HSE06-D3(BJ), 0.21 eV (62%) in rev-vdW-DF2, 0.19 eV (57%) in RPBE. An apparent activation energy of sticking is only a rough measure of the saddle's energy from the gas.", "In 94 random steps of this kind, a second search with two to four times the tries found a path more than 0.1 eV lower, or one with no barrier, in 6, where barriers averaged 1.0 eV. Six slower ones hadn't ended, and neither search can find a mechanism that wasn't among its routes.", "On our structures, mostly of non-metals, VASP's single points repeated 133 of r²SCAN+rVV10's barriers to 0.008 eV on average (1% of their mean size), and 159 reaction energies to 0.012 eV (1%). A finer k-mesh moved such values by under 0.01 eV on average (under 1%), and by 0.17 eV at most.", "Energies are electronic ones, extrapolated to no smearing, with no zero-point, thermal or entropy terms and no spin–orbit coupling. They hold for this slab and coverage, and the slab's size wasn't varied for this case."], "reacting_bonds": {"site_and_mechanism": "NH₂ goes to a surface Si atom and H to the other", "bonds_to_form": ["N295–Si23", "H296–Si24"], "bonds_to_break": ["N295–H296"]}, "outcome": "One saddle was found on the path.", "values": [{"quantity": "barrier", "definition": "The energy of the saddle less that of the path's start.", "eV": {"r²SCAN+rVV10": 0.35, "HSE06-D3(BJ)": 0.44, "rev-vdW-DF2": 0.36, "RPBE": 0.39}, "agreement": "The slab's 3 methods with dispersion span 0.09 eV, or 26% of r²SCAN+rVV10's value.", "zero_point_term_to_add_eV": {"r²SCAN+rVV10": -0.18}}, {"quantity": "saddle's energy from the gas", "definition": "The energy of the saddle less that of the reactants apart. It's negative where the saddle lies below the gas's level.", "eV": {"r²SCAN+rVV10": -0.97, "HSE06-D3(BJ)": -0.94, "rev-vdW-DF2": -1.05, "RPBE": -0.62}, "agreement": "The slab's 3 methods with dispersion agree on the sign, and span 0.11 eV, or 11% of r²SCAN+rVV10's value. RPBE, without dispersion, has the same sign as r²SCAN+rVV10.", "zero_point_term_to_add_eV": {"r²SCAN+rVV10": -0.04}}, {"quantity": "reverse barrier", "definition": "The energy of the saddle less that of the path's end.", "eV": {"r²SCAN+rVV10": 1.59, "HSE06-D3(BJ)": 1.56, "rev-vdW-DF2": 1.44, "RPBE": 1.5}, "agreement": "The slab's 3 methods with dispersion span 0.15 eV, or 9% of r²SCAN+rVV10's value.", "zero_point_term_to_add_eV": {"r²SCAN+rVV10": -0.03}}, {"quantity": "adsorption energy", "definition": "The energy of the path's start less that of the reactants apart. It's negative where the gas binds. In that state Si23–N295 formed already, though none of the step's bonds has parted. Only places near the reacting sites were searched.", "eV": {"r²SCAN+rVV10": -1.32, "HSE06-D3(BJ)": -1.38, "rev-vdW-DF2": -1.42, "RPBE": -1.01}, "agreement": "The slab's 3 methods with dispersion agree on the sign, and span 0.10 eV, or 8% of r²SCAN+rVV10's value. RPBE, without dispersion, has the same sign as r²SCAN+rVV10.", "zero_point_term_to_add_eV": {"r²SCAN+rVV10": 0.13}}, {"quantity": "reaction energy", "definition": "The energy of the path's end less that of the reactants apart. It's negative where the step releases energy. The product is the minimum in which this path ends, and may not be the lowest.", "eV": {"r²SCAN+rVV10": -2.55, "HSE06-D3(BJ)": -2.5, "rev-vdW-DF2": -2.49, "RPBE": -2.12}, "agreement": "The slab's 3 methods with dispersion agree on the sign, and span 0.06 eV, or 2% of r²SCAN+rVV10's value. RPBE, without dispersion, has the same sign as r²SCAN+rVV10.", "zero_point_term_to_add_eV": {"r²SCAN+rVV10": -0.01}}], "rate_constants": {"about": "log₁₀ of rates in s⁻¹ over one saddle at one site, by harmonic transition-state theory. Each takes its method's energies, and r²SCAN+rVV10's quantum vibrations of the atoms that the zero-point terms cover, with those under 50 cm⁻¹ raised to that. The spread is that of the methods with dispersion. It isn't the whole error, since tunnelling, other paths, anharmonic motion and the other atoms' entropy are left out. None is given where a barrier is too low for the theory, or from a molecule that the method binds by under 3kT. They haven't been checked against measurements, and aren't rates of growth or etching.", "tables": [{"of": "From the path's start over the saddle. The molecule can desorb instead, so this doesn't rank gases by how readily they react.", "rates": [{"celsius": 400, "log10_per_second": {"r²SCAN+rVV10": 11.1, "HSE06-D3(BJ)": 10.4, "rev-vdW-DF2": 11.0, "RPBE": 10.8}, "spread_in_decades": 0.7}, {"celsius": 600, "log10_per_second": {"r²SCAN+rVV10": 11.4, "HSE06-D3(BJ)": 10.9, "rev-vdW-DF2": 11.4, "RPBE": 11.2}, "spread_in_decades": 0.5}, {"celsius": 800, "log10_per_second": {"r²SCAN+rVV10": 11.7, "HSE06-D3(BJ)": 11.3, "rev-vdW-DF2": 11.6, "RPBE": 11.5}, "spread_in_decades": 0.4}, {"celsius": 1000, "log10_per_second": {"r²SCAN+rVV10": 11.9, "HSE06-D3(BJ)": 11.5, "rev-vdW-DF2": 11.8, "RPBE": 11.7}, "spread_in_decades": 0.4}]}, {"of": "Backwards from the path's end over the saddle.", "rates": [{"celsius": 400, "log10_per_second": {"r²SCAN+rVV10": 0.7, "HSE06-D3(BJ)": 0.9, "rev-vdW-DF2": 1.8, "RPBE": 1.3}, "spread_in_decades": 1.1}, {"celsius": 600, "log10_per_second": {"r²SCAN+rVV10": 3.3, "HSE06-D3(BJ)": 3.5, "rev-vdW-DF2": 4.2, "RPBE": 3.9}, "spread_in_decades": 0.9}, {"celsius": 800, "log10_per_second": {"r²SCAN+rVV10": 5.0, "HSE06-D3(BJ)": 5.1, "rev-vdW-DF2": 5.7, "RPBE": 5.4}, "spread_in_decades": 0.7}, {"celsius": 1000, "log10_per_second": {"r²SCAN+rVV10": 6.2, "HSE06-D3(BJ)": 6.3, "rev-vdW-DF2": 6.7, "RPBE": 6.5}, "spread_in_decades": 0.5}]}]}, "notes": ["HSE06-D3(BJ)'s values are less sure, since the program warned of the saddle (dispersion reference change)."], "states": {"about": "All of these are r²SCAN+rVV10's, unless a key names another method. An atom's number is its place in the cell, and a bonded neighbour is any atom within about 1.3 times the sum of the covalent radii, which at a saddle can be a mere contact. Energies count from the surface before the step, with any arriving gas far away. An imaginary wavenumber is from DFT's curvature along a direction that the optimiser's model gave, so its size is a lower limit. Stiff vibrations are the harmonic ones above 1300 cm⁻¹, of the atoms around the reacting bonds alone. Bader's charges are left out where their basins were doubtful, and on a slab with covalent bonds between like atoms, where their signs can mislead. Löwdin's are on another scale, and are too positive by the electrons that their orbitals miss, as their mean shows. Atoms' moments are Hirshfeld's. A slab's gap and edges are those of the whole thin slab at its k-points, surface states and underside included, so they aren't the material's own. Those points omit Γ, so they can overstate even the slab's gap, and serve only to compare states. Where a molecule has no bound empty level, its LUMO is a state of its box. The dipole is the whole cell's, and is positive where its positive end is on top.", "in_order": [{"state": "the surface before the step", "is": "a minimum", "bonded_neighbours_Å": {"Si23": "Si55 2.37, Si54 2.38, Si27 2.50", "Si24": "Si55 2.37, Si56 2.38, Si28 2.50"}, "loewdin_charges_e": {"Si23": 0.04, "Si24": 0.04, "mean of all atoms": 0.04}, "moments_muB": {"cell": 0.0, "Si24": -0.59, "Si23": 0.59}, "gap_eV": {"r²SCAN+rVV10": 1.2, "HSE06-D3(BJ)": 1.56}, "band_edges_from_the_vacuum_eV": {"r²SCAN+rVV10": {"highest_filled": -5.09, "lowest_empty": -3.89}, "HSE06-D3(BJ)": {"highest_filled": -5.27, "lowest_empty": -3.71}}, "dipole_e_Å": 0.45}, {"state": "the arriving gas", "is": "a molecule of NH₃", "lengths_Å": {"N295–H296": 1.01}, "stiff_vibrations_per_cm": [1670, 1671, 3473, 3592, 3595], "bonded_neighbours_Å": {"N295": "H296 1.01, H297 1.01, H298 1.01", "H296": "N295 1.01"}, "loewdin_charges_e": {"N295": -0.82, "H296": 0.33, "mean of all atoms": 0.04}, "homo_lumo_gap_eV": {"r²SCAN+rVV10": 6.23, "HSE06-D3(BJ)": 6.76}}, {"state": "the path's start", "is": "a minimum", "energy_eV": -1.32, "lengths_Å": {"N295–Si23": 1.94, "H296–Si24": 2.74, "N295–H296": 1.04}, "stiff_vibrations_per_cm": [1329, 1617, 1632, 3114, 3454, 3529], "bonded_neighbours_Å": {"Si23": "N295 1.94, Si55 2.37, Si54 2.39, Si27 2.50", "Si24": "Si55 2.43, Si56 2.45, Si28 2.58", "N295": "H298 1.02, H297 1.02, H296 1.04, Si23 1.94", "H296": "N295 1.04"}, "loewdin_charges_e": {"Si23": 0.35, "Si24": -0.29, "N295": -0.62, "H296": 0.35, "mean of all atoms": 0.04}, "gap_eV": {"r²SCAN+rVV10": 1.0, "HSE06-D3(BJ)": 1.4}, "dipole_e_Å": 0.95}, {"state": "the saddle", "is": "a saddle", "energy_eV": -0.97, "lengths_Å": {"N295–Si23": 1.85, "H296–Si24": 1.86, "N295–H296": 1.38}, "angles_deg": {"H296–N295–Si23": 103, "N295–H296–Si24": 150}, "imaginary_wavenumber_per_cm": 1273, "stiff_vibrations_per_cm": [1565, 3455, 3547], "bonded_neighbours_Å": {"Si23": "N295 1.85, Si55 2.37, Si54 2.43, Si27 2.50", "Si24": "H296 1.86, Si55 2.40, Si56 2.45, Si28 2.54", "N295": "H298 1.02, H297 1.02, Si23 1.85", "H296": "Si24 1.86"}, "loewdin_charges_e": {"Si23": 0.41, "Si24": -0.15, "N295": -0.69, "H296": 0.15, "mean of all atoms": 0.04}, "gap_eV": {"r²SCAN+rVV10": 1.3, "HSE06-D3(BJ)": 1.73}, "dipole_e_Å": 0.82}, {"state": "the path's end", "is": "a minimum", "energy_eV": -2.55, "lengths_Å": {"N295–Si23": 1.73, "H296–Si24": 1.49, "N295–H296": 3.6}, "stiff_vibrations_per_cm": [1572, 2161, 3539, 3633], "bonded_neighbours_Å": {"Si23": "N295 1.73, Si55 2.39, Si54 2.42, Si27 2.51", "Si24": "H296 1.49, Si55 2.39, Si56 2.40, Si28 2.51", "N295": "H298 1.01, H297 1.01, Si23 1.73", "H296": "Si24 1.49"}, "loewdin_charges_e": {"Si23": 0.55, "Si24": 0.17, "N295": -0.85, "H296": -0.04, "mean of all atoms": 0.04}, "gap_eV": {"r²SCAN+rVV10": 1.42, "HSE06-D3(BJ)": 1.85}, "dipole_e_Å": 0.64}]}, "structures": {"about": "Positions in Å of the reacting groups and the atoms that hold them, with the vacuum along +z. The slab is periodic in its plane, so two bonded atoms may be printed a cell apart. The minima and saddles are r²SCAN+rVV10's.", "the path's start": "Si23 7.78 10.67 13.52; Si24 11.46 10.52 14.07; Si27 7.76 13.16 13.54; Si28 11.46 13.05 13.60; Si54 5.75 9.85 12.57; Si55 9.75 9.87 12.47; Si56 13.34 9.89 12.63; N295 8.11 10.03 15.33; H296 9.14 10.12 15.47; H297 7.87 9.05 15.44; H298 7.63 10.56 16.06", "the saddle": "Si23 7.86 10.66 13.63; Si24 11.37 10.58 13.92; Si27 7.77 13.15 13.54; Si28 11.44 13.09 13.57; Si54 5.79 9.85 12.64; Si55 9.70 9.89 12.34; Si56 13.35 9.88 12.66; N295 8.57 10.16 15.26; H296 9.93 10.24 15.05; H297 8.43 9.18 15.50; H298 8.32 10.72 16.06", "the path's end": "Si23 7.74 10.64 13.78; Si24 11.51 10.63 13.74; Si27 7.74 13.14 13.57; Si28 11.47 13.13 13.57; Si54 5.78 9.88 12.57; Si55 9.61 9.85 12.53; Si56 13.45 9.88 12.56; N295 7.91 10.18 15.43; H296 11.50 10.14 15.15; H297 8.11 9.21 15.66; H298 7.31 10.59 16.13"}, "run_times": ["relaxations with the learned potential PET-MAD and D3(BJ) (294 atoms): 71 s on 8 vCPUs (AMD EPYC).", "r²SCAN+rVV10 relaxation in our DFT code, with the learned potential PET-MAD choosing the steps, 5 runs (294 to 298 atoms): 147 to 1,146 s each on 16 vCPUs (AMD EPYC, Intel Xeon).", "a run of our DFT code that needed more memory, 4 runs (294 to 298 atoms): 273 to 494 s each on 16 vCPUs (AMD EPYC).", "r²SCAN+rVV10 single point in our DFT code, with a search for lower electronic states, 3 runs (294 atoms): 301 to 699 s each on 32 vCPUs (AMD EPYC).", "search for the step's paths with the learned potential PET-MAD and D3(BJ) (298 atoms): 988 s on 16 vCPUs (Intel Xeon).", "r²SCAN+rVV10 relaxation of a molecule in our DFT code, with the learned potential PET-MAD choosing the steps (4 atoms): 12 s on 8 vCPUs (AMD EPYC).", "r²SCAN+rVV10 single point of a molecule in our DFT code, with a search for lower electronic states (4 atoms): 13 s on 8 vCPUs (AMD EPYC).", "r²SCAN+rVV10 search for saddles and their ends in our DFT code, with the learned potential PET-MAD choosing the steps (298 atoms): 2,880 s on 16 vCPUs (AMD EPYC).", "r²SCAN+rVV10 single point in our DFT code, with a search for lower electronic states, 5 runs (298 atoms): 439 to 647 s each on 16 vCPUs (AMD EPYC, Intel Xeon).", "rev-vdW-DF2 single point of a molecule in our DFT code, with a search for lower electronic states (4 atoms): 10 s on 8 vCPUs (AMD EPYC).", "RPBE single point of a molecule in our DFT code, with a search for lower electronic states (4 atoms): 6 s on 8 vCPUs (AMD EPYC).", "HSE06-D3(BJ) single point of a molecule in our DFT code, with a search for lower electronic states (4 atoms): 11 s on 8 vCPUs (AMD EPYC).", "rev-vdW-DF2 single point in our DFT code, with a search for lower electronic states (294 atoms): 456 s on 16 vCPUs (AMD EPYC).", "RPBE single point in our DFT code, with a search for lower electronic states (294 atoms): 375 s on 16 vCPUs (AMD EPYC).", "HSE06-D3(BJ) single point in our DFT code, with a search for lower electronic states (294 atoms): 47 s on one H200.", "rev-vdW-DF2 single points on 3 structures in our DFT code, with a search for lower electronic states (298 atoms): 489 s on 32 vCPUs (AMD EPYC).", "RPBE single points on 3 structures in our DFT code, with a search for lower electronic states (298 atoms): 1,102 s on 16 vCPUs (Intel Xeon).", "HSE06-D3(BJ) single points on 3 structures in our DFT code, with a search for lower electronic states (298 atoms): 119 s on one H200.", "r²SCAN+rVV10 force constants by finite differences in our DFT code, 4 runs (294 to 298 atoms): 2,765 to 5,675 s each on 16 vCPUs (AMD EPYC, Intel Xeon).", "r²SCAN+rVV10 force constants by finite differences in our DFT code (4 atoms): 40 s on 8 vCPUs (AMD EPYC)."]}